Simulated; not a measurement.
{"formula": "Mn2(BO3)F", "space_group": "Pnma", "property": "magnetic ground state among collinear orders", "method": {"name": "r²SCAN+U (U = 1.7 eV on Mn)", "program": "dft", "known_error": "On oxides and halides with a U in our tests, it told rightly whether a magnet has a net moment or is an antiferromagnet in 158 of 184, missed measured ordered moments by 0.3 μB on average, and gave an order to 10 of 11 that really have none. Its competing phases and elements may have used any of our builds. Put on one zero, their energies agreed within 0.13 meV per atom in nine of ten, but about one magnetic run in fifty ended in another state."}, "notes": ["The moments are spins alone, and a site's is that within a sphere whose radius is about 0.4 of its atom's shortest bond.", "A label such as Mn1 counts that element's sites, in the structure's order.", "In our tests on oxides of divalent Mn or Ni, the gap in r²SCAN with a U was mostly too narrow, by up to 1.8 eV."], "caution": "Some of these results are doubtful; see the notes after them.", "values": {"magnetic_order": "antiferromagnetic", "kind_of_order_is_decided_in_this_method": true, "net_moment_μB_per_formula_unit": 0.0, "site_moments_μB": {"Mn1": [4.22, -4.22], "Mn2": [4.23, -4.23]}, "list_of_orders": [{"order": "the ground state's order (spins opposed in half of the Mn1–Mn2 pairs at 3.26 Å, all at 3.86 Å, all at 5.06 Å, none at 5.08 Å and all at 5.80 Å)", "energy_meV_per_magnetic_atom": -7.6}, {"order": "spins opposed in half of the Mn1–Mn2 pairs at 3.26 Å, all at 3.86 Å, none at 5.06 Å, none at 5.08 Å and all at 5.80 Å", "energy_meV_per_magnetic_atom": -7.6}, {"order": "spins opposed in half of the Mn1–Mn2 pairs at 3.26 Å, none at 3.86 Å, all at 5.06 Å, all at 5.08 Å and all at 5.80 Å", "energy_meV_per_magnetic_atom": -7.1}, {"order": "spins opposed in half of the Mn1–Mn2 pairs at 3.26 Å, all at 3.86 Å, none at 5.06 Å, none at 5.08 Å and none at 5.80 Å", "energy_meV_per_magnetic_atom": -7.0}, {"order": "spins opposed in all of the Mn1–Mn2 pairs at 3.26 Å, all at 3.86 Å, none at 5.06 Å, all at 5.08 Å and all at 5.80 Å", "energy_meV_per_magnetic_atom": -5.6}, {"order": "parallel spins", "energy_meV_per_magnetic_atom": 0}]}, "structure": {"cell": {"a": 9.755, "b": 3.281, "c": 9.642}, "sites": [["Mn", "4c", 0.0922, 0.25, 0.1766], ["Mn", "4c", 0.1386, 0.25, 0.5743], ["B", "4c", 0.1797, 0.25, 0.869], ["O", "4c", 0.0404, 0.25, 0.8531], ["O", "4c", 0.2364, 0.25, 0.0012], ["O", "4c", 0.2635, 0.25, 0.7532], ["F", "4c", 0.0082, 0.25, 0.3907]], "relaxed_in": "r²SCAN+U (U = 1.7 eV on Mn)", "starting_structure": "a guess, made by putting other elements into another crystal's structure, and relaxing or resizing it with learned potentials"}, "ground_state": {"method": "r²SCAN+U", "program": "dft", "energy_above_hull_meV_per_atom": 0}, "notes_on_the_results": {"notes": ["By their coarse meshes of k-points, the list's energies can be several meV off.", "Spins are opposed in half of the Mn1–Mn2 pairs at 3.25 Å and in all of the Mn1–Mn1 pairs at 3.28 Å.", "This is the lowest state found from 52 collinear starts. The list's distances and energies, per Mn, are from rougher runs with fewer k-points, on the structure relaxed from parallel spins. With the two compared states relaxed and with the full k-points, this state lies 8.4 meV per Mn below parallel spins. In rougher runs, whose k-points may differ, another magnetic order lies only 2.6 meV per Mn above the one that is given, and has a gap in r²SCAN+U that is about 0.4 eV narrower. The list leaves out further states, from −6.9 up.", "In its magnetic order, a distortion shifts atoms by up to 0.01 Å, which is averaged out in the structure that is given."]}}